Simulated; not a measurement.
{"material": "amorphous SiO₂/largely crystalline HfO₂ with an oxide layer of 75% Ga and 25% Sc", "family": "dipole layers between amorphous silica and largely crystalline hafnia", "design": {"dopant": "Sc", "codopant": "Ga", "share": 75}, "added_cations_1e14_per_cm2": {"Ga": 5.44, "Sc": 1.81}, "method": "Learned potentials made this structure. NEP89 quenched the two films, and PET-MAD relaxed them, and then, with every mass set to 25 u, melted the middle of the stack at 5000 K, held it at 3200 K for 4.5 ps, cooled it to 1400 K in 9 ps and then to 100 K, and relaxed it. r²SCAN at 500 eV (PAW, Γ point, dipole correction) then relaxed it for up to 12 steps, towards 0.12 eV/Å. Atoms tagged 0 stayed where the potentials put them, and those tagged 2 moved as one body. The undoped stacks' and crystalline oxides' values were calculated beforehand in the DFT code, with the same PAW files. A threshold shift is the vacuum step of a blank, which is the same stack with a layer of HfO₂, less this stack's.", "check_against_measurements": "This method missed its check: for six elements, differences between mean shifts were 0.32 V off, where 0.25 was allowed and predicting no change gives 0.44. That supports a large change's direction, and not its size. The other quantities are unchecked. No measured shift was compared for Ga. Measured with Sc alone, in other stacks: −0.05 V for a whole film of its oxide, with fixed charge taken out (Adachi et al., ECS Transactions 11(4), 157, 2007).", "limits": "There is no silicon channel, gate metal or fixed charge, and the layer was put at the interface by hand. The potentials have no explicit long-range electrostatics. PET-MAD's energies favour large dipoles more than r²SCAN's do, so it probably exaggerates differences between layers. The slab's free faces can set its gap. The melt's height is fixed by an assumed volume for each oxide, which the added thickness mostly repeats.", "note": "This is one small glass. Its step scatters from glass to glass by 0.6 to 1.2 V, depending on the layer, so only the mean of many is a prediction. A state's shares are as the DFT code divides it among the atoms, and another division would give other shares.", "zero_of_the_shifts": "The blank only adds HfO₂ to HfO₂, which should shift nothing, yet its vacuum step lies 0.26 ± 0.05 V from that of the stack with no layer, for an unknown cause. So the zero of these shifts is unsure by about that much, and those from the blank were mostly more negative than the measured ones.", "threshold_shift_of_all_cells_V": {"mean": 0.043, "standard_error": 0.068, "cells": 127, "mean_from_the_stack_with_no_layer": 0.308}, "r2SCAN": {"vacuum_step_hafnia_less_silica_eV": -2.01, "slab_gap_eV": 4.175, "highest_filled_state_shares": {"Si": 0.01, "O": 0.95, "Hf": 0.02, "Ga": 0.02, "Sc": 0.01}, "lowest_empty_state_shares": {"Si": 0.03, "O": 0.54, "Hf": 0.12, "Ga": 0.29, "Sc": 0.02}, "threshold_shift_V": 1.048, "largest_force_left_eV_per_angstrom": 0.106, "dopants": {"Ga": {"effective_coordination_number": 4.19, "oxygen_bond_angstrom": 1.889, "share_of_its_oxygens_on_Si": 0.21, "share_of_its_oxygens_on_Hf": 0.68}, "Sc": {"effective_coordination_number": 5.19, "oxygen_bond_angstrom": 2.076, "share_of_its_oxygens_on_Si": 0.33, "share_of_its_oxygens_on_Hf": 0.67}}, "Si_O_Si_bridges": 41, "oxygens_on_one_Si": 14, "O_O_bonds": 0}, "structure_from_the_learned_potentials": {"cell_angstrom": [10.5, 10.5, 28.0], "elements": "Si O Si O O Si Si O Si O O O O Si O Si O O O O Si O Si O O Si Si Si O O O O Si O O Si O O O Si O O O Si O Si O O O O O O O Si Si O O O O O O O Si Si Si O Si O O Si O O Hf Hf Hf Hf Hf O O O Hf Hf O Hf Hf O O O O O O Hf O O O O O O Hf Hf O Hf O O O O O O Hf O O O Hf O Hf O Hf Hf O O O O O Hf O Hf O O O O O Hf Hf O Hf Hf O O O O O O O O O O Ga O Ga O O Ga O O Sc O O Ga Sc Ga O Ga O O", "tags": "11110010100100000000010111100001010100101010001010110011000111111111001122212222211122112112121211111212111212122212112122121212122112212111212211111111111111111111", "positions_angstrom": [[7.029, 4.75, 8.892], [2.752, 10.07, 13.913], [10.197, 9.128, 15.683], [7.978, 8.632, 11.673], [0.617, 8.298, 5.535], [5.634, 7.336, 8.216], [4.016, 4.005, 9.658], [6.863, 6.361, 8.666], [8.852, 9.762, 10.938], [8.092, 10.269, 7.612], [0.619, 5.64, 5.671], [4.796, 8.013, 9.403], [3.835, 1.949, 5.045], [0.667, 4.243, 6.501], [4.625, 6.351, 7.39], [8.202, 0.136, 6.017], [4.425, 3.103, 7.287], [7.179, 9.641, 5.205], [0.771, 4.534, 8.1], [8.822, 2.155, 8.246], [4.677, 1.736, 8.125], [5.595, 4.295, 9.469], [8.435, 2.931, 6.879], [1.226, 1.451, 12.855], [2.272, 1.57, 15.415], [2.606, 5.868, 11.482], [1.586, 0.62, 14.238], [1.352, 7.004, 6.131], [7.817, 1.752, 5.894], [5.42, 7.312, 5.044], [9.778, 3.491, 6.179], [9.982, 9.138, 9.915], [3.579, 0.453, 5.688], [10.01, 2.791, 11.268], [2.006, 3.444, 6.069], [3.604, 8.576, 10.362], [9.753, 10.49, 5.537], [1.272, 7.04, 7.765], [4.145, 9.884, 11.101], [5.799, 8.831, 5.61], [2.205, 8.977, 9.611], [2.869, 7.014, 5.583], [0.234, 10.425, 14.862], [7.788, 0.97, 8.66], [6.238, 1.427, 8.449], [0.658, 9.84, 6.033], [8.125, 4.308, 10.015], [2.009, 0.063, 5.478], [1.397, 5.974, 10.342], [0.725, 9.852, 7.642], [7.95, 0.366, 10.127], [7.792, 1.233, 15.359], [3.978, 0.544, 7.266], [3.627, 3.347, 5.891], [0.625, 4.646, 16.088], [0.913, 0.758, 10.157], [5.976, 8.555, 7.203], [4.214, 4.76, 5.292], [7.401, 4.099, 7.402], [10.468, 5.195, 14.775], [9.636, 0.215, 12.017], [3.927, 2.344, 9.496], [8.728, 3.823, 11.473], [1.641, 5.718, 8.759], [0.217, 1.346, 11.545], [3.36, 7.306, 11.358], [0.848, 9.817, 9.299], [9.113, 5.164, 12.296], [4.566, 9.791, 5.127], [4.319, 6.324, 5.787], [3.538, 4.546, 11.127], [3.096, 4.968, 8.706], [6.834, 4.371, 21.424], [9.421, 2.618, 22.523], [4.171, 9.62, 22.516], [5.057, 6.037, 18.886], [9.424, 9.617, 22.52], [8.274, 0.871, 22.948], [5.425, 6.118, 20.94], [2.703, 6.12, 21.135], [1.587, 4.371, 21.427], [7.492, 7.845, 17.491], [1.216, 7.832, 19.209], [0.016, 2.791, 18.78], [9.42, 6.116, 22.522], [5.465, 4.373, 22.899], [4.11, 0.895, 18.953], [1.227, 4.557, 19.385], [0.215, 7.873, 22.889], [4.244, 2.471, 16.982], [4.61, 4.928, 14.834], [1.588, 7.871, 21.419], [4.005, 7.913, 18.917], [8.273, 4.371, 22.951], [6.5, 9.732, 17.422], [0.214, 4.366, 22.897], [9.136, 8.064, 19.024], [1.422, 0.55, 19.037], [5.082, 9.608, 18.847], [2.767, 1.009, 17.445], [0.958, 5.852, 17.2], [6.836, 7.866, 21.421], [3.514, 5.881, 17.564], [2.7, 2.623, 21.139], [6.65, 0.925, 19.272], [9.451, 1.021, 18.416], [7.644, 3.005, 12.384], [0.176, 2.613, 20.941], [5.433, 2.619, 18.802], [7.955, 6.116, 21.129], [6.494, 7.806, 19.226], [5.422, 2.629, 20.94], [6.838, 0.87, 21.421], [2.7, 9.621, 21.128], [10.446, 9.561, 18.734], [5.464, 0.872, 22.888], [6.856, 1.845, 13.765], [7.757, 0.793, 17.286], [8.274, 7.863, 22.948], [9.226, 4.373, 19.035], [7.95, 2.622, 21.134], [3.024, 7.874, 22.946], [9.708, 7.911, 14.769], [4.171, 2.622, 22.525], [4.114, 4.158, 19.229], [1.585, 0.87, 21.421], [6.519, 0.149, 12.918], [3.024, 0.869, 22.947], [4.978, 8.835, 13.657], [0.173, 9.622, 20.935], [5.465, 7.871, 22.892], [8.923, 6.109, 13.997], [7.899, 4.513, 17.435], [3.024, 4.374, 22.956], [4.173, 6.121, 22.525], [10.258, 6.244, 18.87], [5.423, 9.616, 20.933], [2.147, 5.692, 12.999], [10.066, 3.605, 16.812], [6.602, 4.38, 19.274], [0.18, 6.116, 20.942], [8.876, 6.335, 17.309], [0.214, 0.866, 22.895], [7.947, 9.618, 21.139], [2.958, 7.423, 15.443], [1.796, 2.764, 17.838], [6.723, 8.689, 12.998], [7.674, 4.985, 15.27], [3.818, 3.056, 15.257], [7.046, 6.992, 13.725], [2.209, 4.285, 15.608], [4.333, 8.668, 15.365], [0.836, 8.976, 16.912], [4.848, 2.061, 14.038], [4.354, 0.093, 12.858], [6.98, 2.691, 17.376], [5.896, 7.772, 15.984], [6.089, 6.053, 15.171], [2.505, 7.645, 17.486], [2.95, 5.799, 14.599], [3.701, 9.641, 16.93], [2.634, 4.396, 18.16], [6.381, 5.892, 17.338], [8.942, 9.464, 16.763]]}, "structure_after_r2SCAN": {"cell_angstrom": [10.5, 10.5, 28.0], "elements": "Si O Si O O Si Si O Si O O O O Si O Si O O O O Si O Si O O Si Si Si O O O O Si O O Si O O O Si O O O Si O Si O O O O O O O Si Si O O O O O O O Si Si Si O Si O O Si O O Hf Hf Hf Hf Hf O O O Hf Hf O Hf Hf O O O O O O Hf O O O O O O Hf Hf O Hf O O O O O O Hf O O O Hf O Hf O Hf Hf O O O O O Hf O Hf O O O O O Hf Hf O Hf Hf O O O O O O O O O O Ga O Ga O O Ga O O Sc O O Ga Sc Ga O Ga O O", "tags": "11110010100100000000010111100001010100101010001010110011000111111111001122212222211122112112121211111212111212122212112122121212122112212111212211111111111111111111", "positions_angstrom": [[7.04, 4.758, 8.862], [2.918, 10.099, 13.801], [10.291, 9.176, 15.403], [8.178, 8.692, 11.705], [0.617, 8.298, 5.535], [5.634, 7.336, 8.216], [4.041, 4.017, 9.633], [6.863, 6.361, 8.666], [8.97, 9.841, 10.916], [8.092, 10.269, 7.612], [0.619, 5.64, 5.671], [4.844, 8.014, 9.418], [3.835, 1.949, 5.045], [0.667, 4.243, 6.501], [4.625, 6.351, 7.39], [8.202, 0.136, 6.017], [4.425, 3.103, 7.287], [7.179, 9.641, 5.205], [0.771, 4.534, 8.1], [8.822, 2.155, 8.246], [4.677, 1.736, 8.125], [5.627, 4.281, 9.47], [8.435, 2.931, 6.879], [1.447, 1.49, 12.638], [2.37, 1.644, 15.18], [2.632, 5.917, 11.414], [1.726, 0.658, 14.026], [1.352, 7.004, 6.131], [7.817, 1.752, 5.894], [5.42, 7.312, 5.044], [9.778, 3.491, 6.179], [10.069, 9.169, 9.916], [3.579, 0.453, 5.688], [10.212, 2.902, 11.112], [2.006, 3.444, 6.069], [3.632, 8.602, 10.318], [9.753, 10.49, 5.537], [1.272, 7.04, 7.765], [4.15, 9.967, 10.956], [5.799, 8.831, 5.61], [2.242, 8.951, 9.552], [2.869, 7.014, 5.583], [0.357, 10.468, 14.594], [7.788, 0.97, 8.66], [6.238, 1.427, 8.449], [0.658, 9.84, 6.033], [8.209, 4.322, 9.888], [2.009, 0.063, 5.478], [1.421, 6.011, 10.301], [0.725, 9.852, 7.642], [7.98, 0.366, 10.12], [7.956, 1.305, 15.095], [3.978, 0.544, 7.266], [3.627, 3.347, 5.891], [0.653, 4.676, 15.814], [1.014, 0.801, 10.013], [5.976, 8.555, 7.203], [4.214, 4.76, 5.292], [7.401, 4.099, 7.402], [10.467, 5.18, 14.505], [9.759, 0.364, 11.919], [3.939, 2.355, 9.501], [8.896, 3.886, 11.298], [1.653, 5.719, 8.731], [0.368, 1.438, 11.385], [3.389, 7.357, 11.341], [0.913, 9.823, 9.254], [9.232, 5.273, 12.05], [4.566, 9.791, 5.127], [4.319, 6.324, 5.787], [3.582, 4.6, 11.095], [3.105, 4.959, 8.676], [6.897, 4.414, 21.104], [9.485, 2.66, 22.202], [4.234, 9.663, 22.195], [5.119, 6.085, 18.57], [9.487, 9.66, 22.2], [8.338, 0.914, 22.628], [5.488, 6.161, 20.619], [2.767, 6.162, 20.814], [1.651, 4.413, 21.106], [7.532, 7.899, 17.145], [1.28, 7.869, 18.918], [0.076, 2.843, 18.481], [9.484, 6.159, 22.201], [5.528, 4.416, 22.578], [4.195, 0.949, 18.685], [1.3, 4.61, 19.069], [0.278, 7.915, 22.568], [4.324, 2.522, 16.711], [4.644, 4.958, 14.603], [1.651, 7.914, 21.098], [4.08, 7.962, 18.639], [8.337, 4.413, 22.63], [6.585, 9.797, 17.096], [0.278, 4.409, 22.576], [9.199, 8.124, 18.71], [1.501, 0.579, 18.761], [5.159, 9.658, 18.522], [2.848, 1.054, 17.202], [0.974, 5.903, 16.898], [6.9, 7.908, 21.1], [3.552, 5.939, 17.279], [2.764, 2.665, 20.818], [6.729, 0.963, 18.963], [9.53, 1.06, 18.136], [7.844, 3.051, 12.219], [0.24, 2.655, 20.62], [5.507, 2.67, 18.49], [8.018, 6.159, 20.808], [6.567, 7.848, 18.892], [5.485, 2.671, 20.619], [6.901, 0.913, 21.1], [2.764, 9.664, 20.807], [10.505, 9.608, 18.443], [5.527, 0.915, 22.567], [6.979, 1.929, 13.552], [7.853, 0.841, 17.003], [8.338, 7.906, 22.628], [9.296, 4.427, 18.729], [8.013, 2.665, 20.813], [3.088, 7.917, 22.625], [9.802, 7.958, 14.497], [4.235, 2.665, 22.204], [4.187, 4.206, 18.91], [1.648, 0.913, 21.1], [6.61, 0.228, 12.735], [3.087, 0.912, 22.626], [5.066, 8.917, 13.416], [0.236, 9.664, 20.614], [5.528, 7.914, 22.571], [8.983, 6.18, 13.743], [7.965, 4.545, 17.118], [3.087, 4.416, 22.635], [4.236, 6.164, 22.204], [10.302, 6.298, 18.561], [5.487, 9.659, 20.612], [2.122, 5.742, 12.907], [10.121, 3.611, 16.532], [6.676, 4.434, 18.961], [0.243, 6.158, 20.621], [8.908, 6.388, 17.007], [0.278, 0.908, 22.574], [8.01, 9.66, 20.818], [2.982, 7.498, 15.2], [1.865, 2.791, 17.576], [6.8, 8.745, 12.864], [7.717, 4.982, 14.985], [3.876, 3.097, 14.992], [7.081, 7.024, 13.548], [2.252, 4.317, 15.406], [4.32, 8.76, 15.07], [0.911, 9.015, 16.637], [4.957, 2.134, 13.806], [4.47, 0.221, 12.662], [7.051, 2.728, 17.077], [5.866, 7.819, 15.751], [6.129, 6.076, 14.94], [2.573, 7.709, 17.234], [2.999, 5.845, 14.448], [3.773, 9.706, 16.685], [2.701, 4.428, 17.837], [6.418, 5.901, 17.009], [9.021, 9.521, 16.447]]}, "run_times": ["melt and quench of 2 cells with the learned potential PET-MAD, 64 runs (164 atoms): 2,055 to 5,384 s each on 4 vCPUs (AMD EPYC, Intel Xeon).", "r²SCAN relaxation, 128 runs (164 atoms): 103 to 858 s each on 16 vCPUs (AMD EPYC, Intel Xeon).", "HSE06 single point, 4 runs (164 atoms): 388 to 704 s each on 16 vCPUs (AMD EPYC, Intel Xeon)."]}